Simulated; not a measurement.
{"formula": "FeNb3Se6", "space_group": "P6_322", "property": "orbital make-up of the electronic states", "method": {"name": "r²SCAN, with Löwdin's projections of the states", "program": "our DFT code", "known_error": "In our tests on 61 crystals, our DFT code and VASP agreed within 0.05 eV on a centre and 1 point on a share nine times in ten, but another choice of orbitals often changes a share by 10 to 60% of itself, and typically moves a centre by 0.1 eV, or by 0.3 for an early metal's d and 0.7 for a metal's p."}, "notes": ["Our DFT code projects the states on free atoms' orbitals, made orthogonal by Löwdin's method, and our own script averages over energy, so counts and shares are approximate.", "The remaining notes are on the crystal's structure and ground state.", "Without a U, r²SCAN can turn an insulating sulfide or selenide with moments into a metal, as r²SCAN did GaV₄S₈ in our tests, though most such metals had no gap in HSE06 either.", "r²SCAN can give a metal moments that are too large, or that the real one lacks, and can choose the wrong order.", "r²SCAN puts the magnetic metals Cr, Fe and Co too low in energy beside many of their compounds, so this crystal's energy above the hull may be too high."], "caution": "The crystal's structure or ground state is in some doubt; see the notes after the results.", "structure": {"cell": {"a": 6.053, "c": 12.846}, "sites": [["Fe", "2c", "1/3", "2/3", 0.25], ["Nb", "2a", 0, 0, 0], ["Nb", "4f", "1/3", "2/3", 0.0002], ["Se", "12i", 0.0036, 0.3334, 0.8709]], "relaxed_in": "r²SCAN", "starting_structure": "a calculated one from the Materials Project"}, "values": {"filled_shells": null, "shares_at_the_fermi_level_percent": null}, "ground_state": {"method": "r²SCAN", "program": "our DFT code", "energy_above_hull_meV_per_atom": 5, "magnetic_order": "antiferromagnetic"}, "notes_on_the_results": {"notes": ["A run for this analysis departs from the ground state's: a moment differs by 0.16 μB. So one of the two isn't converged, or they are in different states. For that reason its figures, which follow, don't count as the crystal's values. Filled states per atom, of the shells that this analysis covers, with their centre, and in brackets their mean energies around the 10% and the 90% mark: Fe 3d, 6.4 electrons at −3.84 eV (−5.57 to −0.73); Nb 4d, 4.2 electrons at −2.80 eV (−8.21 to −0.45); Se 4p, 4.4 electrons at −3.74 eV (−5.83 to −1.74). Energies are from the Fermi level, and states are counted down to −12 eV, or −17 for Nb 4d and Se 4p. A shell may have gaps between its marks, and a little weight in a distant band can pull either one far out.", "A run for this analysis departs from the ground state's: a moment differs by 0.16 μB. So one of the two isn't converged, or they are in different states. For that reason its figures, which follow, don't count as the crystal's values. States at the Fermi level, per eV and per atom of each element: Fe 3d 3.122, Nb 4d 0.393 and Se 4p 0.062. So the states there are 64% Fe 3d, 24% Nb 4d, 8% Se 4p and 4% in other orbitals. All the states, of both spins, per eV and atom: 0.485 at the Fermi level. Below it they average 0.449 over 0.3 eV and 0.454 over 1.5 eV, and above it 0.625 and 0.332. Within 1.5 eV of the Fermi level, and averaged over about 0.1 eV, that density is highest (0.83) at −0.70 eV, and stays above half of that from −0.97 to −0.12 eV. It is lowest (0.075) at +0.40 eV.", "The remaining notes are on the crystal's structure and ground state.", "In its magnetic order, a distortion shifts atoms by up to 0.02 Å, which is averaged out in the structure that is given."]}, "run_times": {"this_property": ["Our DFT code, r²SCAN single point with density of states (40 atoms, 72 k-points, 385-point k-mesh for the density of states, spin-polarised): 23 min on 32 vCPUs (Intel Xeon).", "Our DFT code, r²SCAN single point with density of states (40 atoms, 225 k-points, 385-point k-mesh for the density of states, spin-polarised): 85 min on 16 vCPUs (Intel Xeon).", "Together these used 35 vCPU-hours."]}}